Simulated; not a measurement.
{"formula": "SrAuGa3", "space_group": "Cmcm", "property": "relaxed structure and formation energy", "method": {"name": "r²SCAN", "program": "our DFT code", "known_error": "On alloys and other crystals with few anions or none in our tests, it missed measured formation enthalpies by 0.05 eV per atom and volumes by 1.5% on average. Its competing phases and elements may have used any of our builds. Put on one zero, their energies agreed within 0.13 meV per atom in nine of ten, but about one magnetic run in fifty ended in another state."}, "notes": ["A learned potential took the relaxation's first steps, and DFT finished it. No distortion of lower symmetry was looked for, except any that an order of spins or orbitals brings, so the crystal may be unstable against one.", "The values with spin–orbit coupling rest on a further run, with no atom moved. All the others leave it out. In our tests on six compounds, our DFT code and VASP differed by 0.01 eV per atom on average in the coupling's effect on the formation energy.", "The hull is built from a list of measured and predicted phases of these elements, in the same method. Most of those were relaxed by a learned potential and then loosely by DFT, which in a few left the potential's cell as it was.", "In our tests the cohesive energies of 22 transition metals missed by 0.4 eV per atom on average, and a compound carries its elements' errors in proportion.", "The states at the Fermi level are averaged over about 0.1 eV.", "A label such as Ga1 counts that element's sites, in the structure's order.", "The formation energy is relative to fcc Sr (ferromagnetic in r²SCAN, unlike the real metal; the moments lower that metal by about 8 meV per Sr atom), fcc Au and α-Ga."], "structure": {"cell": {"a": 6.303, "b": 10.867, "c": 6.143}, "sites": [["Sr", "4c", 0, 0.242, 0.25], ["Au", "4c", 0, 0.8782, 0.25], ["Ga", "4c", 0, 0.6421, 0.25], ["Ga", "8e", 0.2673, 0, 0]], "relaxed_in": "r²SCAN", "before_relaxation": {"source": "a guess, made by putting other elements into another crystal's structure, and relaxing or resizing it with learned potentials", "space_group": "Cmcm", "cell": {"a": 6.325, "b": 10.748, "c": 6.188}, "sites": [["Sr", "4c", 0, 0.2403, 0.25], ["Au", "4c", 0, 0.8841, 0.25], ["Ga", "4c", 0, 0.6453, 0.25], ["Ga", "8e", 0.2711, 0, 0]]}}, "values": {"formation_energy_eV_per_atom": -0.593, "energy_above_hull_meV_per_atom": 0, "cohesive_energy_eV_per_atom": 3.34, "band_gap_eV": 0.0, "states_at_fermi_level_per_eV_per_atom": 0.32, "unenhanced_sommerfeld_coefficient_mJ_per_K2_per_mol_of_atoms": 0.76, "density_g_per_cm3": 7.79, "volume_Å3_per_atom": 21.04, "magnetic_order": "none", "formation_energy_with_spin_orbit_eV_per_atom": -0.605, "band_gap_with_spin_orbit_eV": 0.0, "states_at_fermi_level_with_spin_orbit_per_eV_per_atom": 0.33, "dimensions_of_bonding": 3, "is_polar": false, "nearest_neighbours_Å": {"Au–Ga": 2.57, "Ga–Ga": 2.63, "Sr–Ga": 3.32}, "neighbours": {"Sr": "12 Ga at 3.32 to 3.52 Å and 4 Au (2 at 3.34 and 2 at 3.48 Å)", "Au": "5 Ga (1 at 2.57 and 4 at 2.64 Å) and 4 Sr (2 at 3.34 and 2 at 3.48 Å)", "Ga1": "1 Au at 2.57 Å, 4 Ga at 2.63 Å and 4 Sr (2 at 3.32 and 2 at 3.33 Å)", "Ga2": "6 Ga at 2.63 to 3.37 Å, 2 Au at 2.64 Å and 4 Sr (2 at 3.48 and 2 at 3.52 Å) [distorted cuboctahedron]"}, "lowest_mixture_of_other_formulas": [{"formula": "Sr2Au3Ga5", "space_group": "Ibam", "share_of_atoms": 0.5, "formation_energy_eV_per_atom": -0.615, "structure_is_from": "Alexandria"}, {"formula": "Sr2AuGa7", "space_group": "P4mm", "share_of_atoms": 0.5, "formation_energy_eV_per_atom": -0.535, "structure_is_by_analogy": true}], "energy_above_that_mixture_meV_per_atom": -18}, "notes_on_the_results": {"notes": ["Another structure of this formula, one built by analogy with a form of SrAuIn₃, in space group I4mm, lies 7 meV per atom above the crystal.", "The relaxed crystal is itself among the listed phases, one built by analogy with a form of SrPdGa₃.", "No moments survive from a start with parallel spins."]}, "run_times": {"relaxation_and_ground_state": ["The learned potential PET-MAD, first guess at the structure, which DFT may not use (10 atoms): 14 s on 4 vCPUs (AMD EPYC).", "Our DFT code, r²SCAN single point, 4 runs (10 atoms): from 12 s (144 k-points, light settings) to 27 s (448 k-points) on 4 vCPUs (AMD EPYC), summing to 70 s.", "Our DFT code, r²SCAN relaxation, 2 runs (10 atoms): 8 s (180 k-points, 7 steps) and 18 s (448 k-points, 5 steps) on 16 vCPUs (AMD EPYC).", "Our DFT code, r²SCAN single point with band energies (10 atoms, 240 k-points, bands at 186 k-points): 17 s on 16 vCPUs (AMD EPYC).", "Our DFT code, r²SCAN single point with density of states (10 atoms, 90 k-points, 720-point k-mesh for the density of states): 10 s on 16 vCPUs (AMD EPYC).", "Our DFT code, r²SCAN+SOC single point with density of states (10 atoms, 90 k-points, 720-point k-mesh for the density of states): 23 s on 16 vCPUs (AMD EPYC).", "Together these used 26 vCPU-minutes."]}}